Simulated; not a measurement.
{"formula": "Cs2MgSn3Se8", "space_group": "P2_12_12_1", "property": "the band gap in the modified Becke–Johnson potential, a semilocal stand-in for a hybrid", "method": {"name": "the mBJ potential, starting from the crystal as relaxed in r²SCAN+rVV10", "program": "VASP 6.6.1", "run_in": "mBJ", "in_general": "Tran and Blaha's potential (2009) is made for gaps. It is self-consistent on the ground state's structure and magnetic order, without spin–orbit coupling. In our tests against measured gaps, it erred by 0.2 eV without bias for 29 common s–p semiconductors, where r²SCAN was 0.55 too low. mBJ averaged 0.7 too low for wide-gap insulators, 0.4 for empty d shells and 1.3 for copper(I). Open d shells can be far off. VASP gives the potential and its levels, and our own scripts find the band edges.", "caveats": ["The authors of mBJ fitted its two parameters to the measured band gaps of 23 solids, and this crystal may have been among them."]}, "structure": {"cell": {"a": 7.93, "b": 12.675, "c": 18.502}, "sites": [["Cs", "4a", 0.2426, 0.1835, 0.1545], ["Cs", "4a", 0.2483, 0.8753, 0.0524], ["Mg", "4a", 0.0171, 0.998, 0.3459], ["Sn", "4a", 0.0043, 0.4822, 0.6525], ["Sn", "4a", 0.232, 0.4289, 0.9848], ["Sn", "4a", 0.2392, 0.4443, 0.3209], ["Se", "4a", 0.0104, 0.1166, 0.9529], ["Se", "4a", 0.0144, 0.1114, 0.739], ["Se", "4a", 0.0268, 0.8791, 0.2329], ["Se", "4a", 0.035, 0.8737, 0.4564], ["Se", "4a", 0.2338, 0.6254, 0.1571], ["Se", "4a", 0.2379, 0.6258, 0.9519], ["Se", "4a", 0.2466, 0.8637, 0.85], ["Se", "4a", 0.2483, 0.6416, 0.3548]], "relaxed_in": "r²SCAN+rVV10", "starting_structure": "a measured one from the Crystallography Open Database"}, "values": {"band_gap_in_mBJ_in_eV": 2.03, "excess_of_the_least_direct_gap_over_the_band_gap_in_mBJ_in_eV": 0}, "notes_on_the_results": {"notes": ["Band gap in mBJ, by VASP, on the structure that r²SCAN+rVV10 gave: 2.03 eV, direct, at Γ.", "The potential's strength c, which follows from the cell's mean of |∇ρ|/ρ, is 1.26. Becke and Johnson's own potential has c = 1.", "Band gap in r²SCAN+rVV10 itself, by our DFT code in the ground state: 1.65 eV, direct, at Γ."]}, "run_times": {"this_calculation": ["VASP, mBJ ground state and band-edge search (56 atoms, 6 k-points): 34 min on 60 vCPUs (Intel Xeon)."]}}